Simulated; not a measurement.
{"formula": "ZrTi2CuN", "space_group": "P4/mmm", "property": "optical response and colour of a metal", "method": {"name": "r²SCAN", "program": "dft", "known_error": "In our tests on 21 metals, its reflectance near 633 nm missed the measured one by 4 percentage points in the median, but by 19 to 28 in copper, TiN and AuAl₂, and in an earlier test by 38 in VN."}, "notes": ["The spectrum is that of independent particles, without local fields or spin–orbit coupling. The free electrons' damping isn't calculated, but taken as 0.1 eV. The transitions between bands are smeared by 0.1 eV, and their lifetimes, which would smooth peaks and dips, are left out.", "A reflectance is a flat surface's at normal incidence, and the colour is that of its mirror reflection in daylight. They and ε are means over polarisations. The film is free-standing and has that mean ε, and the sunlight is AM1.5G. The sphere is far smaller than the wavelength, and a value for a range is a mean over photon energy. The dip is the lowest clear local minimum from 390 to 750 nm, and its place is only rough.", "r²SCAN puts the filled d bands of Cu too high, so any transitions from them begin too low, in a true metal by some tenths of an eV. These are the figures of the magnetic order that is given, and can change much with that order. The plasma energy and colour can be far off if the moments are false.", "The lowest plasmon is taken as the first energy at which ε₁ rises through zero with an ε₂ under 2, or under 5 if that zero is sharp. The strongest peak of energy loss can lie far higher. Over 8 eV ε₁ often grazes zero, so the plasmon can be many eV wide, and another zero could have counted. Its energy hasn't been tested against measurement."], "caution": "The crystal's structure or ground state is in some doubt; see the notes after the results.", "values": {"unscreened_plasma_energy_of_free_electrons_eV": 2.99, "least_unscreened_plasma_energy_over_polarisations_eV": 2.9, "polarisation_of_plasmon_and_onset": "none, as they are those of the mean ε", "lowest_plasmon_eV": 14.25, "interband_onset_eV": null, "reflectance_percent": {"450 nm": 53, "550 nm": 48, "633 nm": 53, "650 nm": 53}, "permittivity_at_633_nm": {"ε1": 2.1, "ε2": 21}, "dip_in_reflectance": {"wavelength_nm": 530, "reflectance_percent": 47}, "interband_ε2": {"0.5 eV": 27, "0.75 eV": 28, "1 eV": 28, "1.25 eV": 29, "1.5 eV": 25, "2 eV": 20, "3 eV": 12, "5 eV": 8.2}, "colour_CIELAB": {"L*": 76, "a*": 4, "b*": -3, "C*": 5}, "sunlight_absorbed_by_an_opaque_piece_percent": 47, "daylight_through_a_10_nm_film_percent": 25, "width_of_hyperbolic_range_eV": 0.0, "absorption_of_a_small_sphere_in_water_um2_per_um3": {"400 to 700 nm": 15, "700 to 1350 nm": 4.9}, "mean_interband_ε2_from_800_to_2500_nm": 27}, "structure": {"cell": {"a": 4.068, "c": 4.432}, "sites": [["Zr", "1a", 0, 0, 0], ["Ti", "2e", 0, 0.5, 0.5], ["Cu", "1c", 0.5, 0.5, 0], ["N", "1b", 0, 0, 0.5]], "relaxed_in": "r²SCAN", "starting_structure": "a calculated one from the Alexandria database"}, "ground_state": {"method": "r²SCAN", "program": "dft", "energy_above_hull_meV_per_atom": 91, "magnetic_order": "antiferromagnetic"}, "notes_on_the_results": {"notes": ["The free electrons' plasma energy is 2.99 eV (3.0 across c and 2.9 along c). The mean ε₁ first rises through zero at 0.56 eV, but with an ε₂ of 30 that is too damped to count as a plasmon. The lowest zero that is sharp, or has little loss, is the plasmon at 14.25 eV.", "The mean ε₂ of the transitions between bands is already over 1 at 0.3 eV, the lowest energy that is looked at, so no onset is given. A clear window, in which it stays under 1 just above the plasmon, is looked for only where the plasmon lies under 5 eV.", "At 633 nm, by axis, ε is 3.7 + 22i across c and −1.1 + 18i along c.", "The absorption of a small sphere of it in water has no strong, clear peak between 0.5 and 5 eV, but rises to 57 μm² per μm³ by 5 eV. The sphere's plasmon needs ε₁ near −3.5 and a small ε₂.", "From 4.17 eV to 4.99 eV, ε₁ is negative for one polarisation and positive for another, and that is the widest of several such stretches. But to count as hyperbolic it has to be larger in size than ε₂ in both, and no such range is 0.05 eV wide. Within that stretch it comes nearest at 4.32 eV, where ε is 1.5 + 7.0i across c and −1.7 + 8.5i along c.", "The remaining notes are on the crystal's structure and ground state.", "DFT often gives a metal weak moments that the real one lacks, so this one's may not be real."]}, "run_times": {"this_property": ["r²SCAN single point with independent-particle optics (10 atoms, 576 k-points, 138 bands, k·p interpolation between the k-points, spin-polarised): 6.2 min on 4 vCPUs (Intel Xeon)."]}}